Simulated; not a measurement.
{"series": "Ions by the loss of Cl from MoOₙCl(OEt), in the gas", "what_changes": "the number of O ligands, n", "about": "These values are gathered from the members' own records, and the series may have further members that aren't given here. A pair of members is compared in the methods that have both. The methods disagree on it if two put it in opposite orders, each by more than any stated margin, and it's otherwise too close to tell if one is within that margin. Signs are counted likewise. A percentage is null where the mean size is within the margin. Agreement between methods doesn't show that they're right.", "quantities": [{"quantity": "the threshold at 0 K of dissociative attachment, with the electron on what is lost, in eV", "methods_and_checks": ["A threshold is the least energy that an electron has to bring for the parts at rest, with no barrier or resonance calculated, and a negative one means that the step gives out energy. Single points in PySCF, in a triple-zeta basis with diffuse functions (quadruple zeta for CCSD(T)), on ωB97X-D3(BJ) structures, with a shared spin–orbit shift and, unless the value is vertical, zero-point energy. A member may never have been made. Each ion has the lowest form that any start reached. Other isomers weren't searched for, and may lie lower. Thresholds of attachment aren't checked against measurements."], "members": [{"member": "e⁻ + MoCl(OEt) → Mo(OEt) + Cl⁻", "ωB97M-V": 0.78, "PBE0-D3(BJ)": 0.78, "r²SCAN-D4": 0.75, "B2GP-PLYP-D3(BJ)": 0.88, "CCSD(T)": 0.82}, {"member": "e⁻ + MoOCl(OEt) → MoO(OEt) + Cl⁻", "ωB97M-V": 0.78, "PBE0-D3(BJ)": 0.79, "r²SCAN-D4": 0.8, "B2GP-PLYP-D3(BJ)": 0.86, "CCSD(T)": 0.77}, {"member": "e⁻ + MoO2Cl(OEt) → MoO2(OEt) + Cl⁻", "ωB97M-V": 0.62, "PBE0-D3(BJ)": 0.76, "r²SCAN-D4": 0.88, "B2GP-PLYP-D3(BJ)": 0.93, "CCSD(T)": 0.76}], "agreement": {"margin": 0.05, "all methods": {"on_each_member's_sign": {"agree": 3, "disagree": 0}, "on_each_pair's_order": {"agree": 0, "disagree": 2, "too_close_to_tell": 1}}, "PBE0-D3(BJ) against ωB97M-V": {"on_each_member's_sign": {"agree": 3, "disagree": 0}, "on_each_pair's_order": {"agree": 0, "disagree": 0, "too_close_to_tell": 3}, "mean_difference": 0.05, "mean_absolute_difference_as_percent_of_the_mean_size": 6.9, "mean_absolute_difference_in_changes_between_members_as_percent_of_their_mean_size": 87.5}, "r²SCAN-D4 against ωB97M-V": {"on_each_member's_sign": {"agree": 3, "disagree": 0}, "on_each_pair's_order": {"agree": 0, "disagree": 2, "too_close_to_tell": 1}, "mean_difference": 0.0833, "mean_absolute_difference_as_percent_of_the_mean_size": 14.2, "mean_absolute_difference_in_changes_between_members_as_percent_of_their_mean_size": 181.2}, "B2GP-PLYP-D3(BJ) against ωB97M-V": {"on_each_member's_sign": {"agree": 3, "disagree": 0}, "on_each_pair's_order": {"agree": 0, "disagree": 1, "too_close_to_tell": 2}, "mean_difference": 0.163, "mean_absolute_difference_as_percent_of_the_mean_size": 22.5, "mean_absolute_difference_in_changes_between_members_as_percent_of_their_mean_size": 143.8}, "CCSD(T) against ωB97M-V": {"on_each_member's_sign": {"agree": 3, "disagree": 0}, "on_each_pair's_order": {"agree": 1, "disagree": 0, "too_close_to_tell": 2}, "mean_difference": 0.0567, "mean_absolute_difference_as_percent_of_the_mean_size": 8.7, "mean_absolute_difference_in_changes_between_members_as_percent_of_their_mean_size": 93.8}}}, {"quantity": "the threshold at 0 K of dissociative ionisation, in eV", "methods_and_checks": ["A threshold is the least energy that an electron has to bring for the parts at rest, with no barrier or resonance calculated, and a negative one means that the step gives out energy. Single points in PySCF, in a triple-zeta basis with diffuse functions (quadruple zeta for CCSD(T)), on ωB97X-D3(BJ) structures, with a shared spin–orbit shift and, unless the value is vertical, zero-point energy. A member may never have been made. Each ion has the lowest form that any start reached. Other isomers weren't searched for, and may lie lower. The check that follows covers only the members that are marked as within it. On 16 measured thresholds of dissociative ionisation (of halomethanes, three hydrides and three carbonyls), ωB97M-V is off by a mean of 0.25 eV (2.1%), which passes the limit of 3% that was set beforehand, as do its trends."], "members": [{"member": "e⁻ + MoCl(OEt) → Mo(OEt)⁺ + Cl + 2 e⁻", "ωB97M-V": 11.37, "PBE0-D3(BJ)": 11.35, "r²SCAN-D4": 11.37, "B2GP-PLYP-D3(BJ)": 11.3, "CCSD(T)": 11.33}, {"member": "e⁻ + MoOCl(OEt) → MoO(OEt)⁺ + Cl + 2 e⁻", "ωB97M-V": 11.88, "PBE0-D3(BJ)": 11.91, "r²SCAN-D4": 12.01, "B2GP-PLYP-D3(BJ)": 11.83, "CCSD(T)": 11.91}, {"member": "e⁻ + MoO2Cl(OEt) → MoO2(OEt)⁺ + Cl + 2 e⁻", "ωB97M-V": 12.8, "PBE0-D3(BJ)": 12.78, "r²SCAN-D4": 12.8, "B2GP-PLYP-D3(BJ)": 12.63, "CCSD(T)": 12.71}], "agreement": {"margin": 0.05, "all methods": {"on_each_member's_sign": {"agree": 3, "disagree": 0}, "on_each_pair's_order": {"agree": 3, "disagree": 0}}, "PBE0-D3(BJ) against ωB97M-V": {"on_each_member's_sign": {"agree": 3, "disagree": 0}, "on_each_pair's_order": {"agree": 3, "disagree": 0}, "mean_difference": -0.00333, "mean_absolute_difference_as_percent_of_the_mean_size": 0.2, "mean_absolute_difference_in_changes_between_members_as_percent_of_their_mean_size": 3.5}, "r²SCAN-D4 against ωB97M-V": {"on_each_member's_sign": {"agree": 3, "disagree": 0}, "on_each_pair's_order": {"agree": 3, "disagree": 0}, "mean_difference": 0.0433, "mean_absolute_difference_as_percent_of_the_mean_size": 0.4, "mean_absolute_difference_in_changes_between_members_as_percent_of_their_mean_size": 9.1}, "B2GP-PLYP-D3(BJ) against ωB97M-V": {"on_each_member's_sign": {"agree": 3, "disagree": 0}, "on_each_pair's_order": {"agree": 3, "disagree": 0}, "mean_difference": -0.0967, "mean_absolute_difference_as_percent_of_the_mean_size": 0.8, "mean_absolute_difference_in_changes_between_members_as_percent_of_their_mean_size": 8.4}, "CCSD(T) against ωB97M-V": {"on_each_member's_sign": {"agree": 3, "disagree": 0}, "on_each_pair's_order": {"agree": 3, "disagree": 0}, "mean_difference": -0.0333, "mean_absolute_difference_as_percent_of_the_mean_size": 0.4, "mean_absolute_difference_in_changes_between_members_as_percent_of_their_mean_size": 8.4}}}, {"quantity": "the threshold at 0 K of dissociative attachment, with the electron on what remains, in eV", "methods_and_checks": ["A threshold is the least energy that an electron has to bring for the parts at rest, with no barrier or resonance calculated, and a negative one means that the step gives out energy. Single points in PySCF, in a triple-zeta basis with diffuse functions (quadruple zeta for CCSD(T)), on ωB97X-D3(BJ) structures, with a shared spin–orbit shift and, unless the value is vertical, zero-point energy. A member may never have been made. Each ion has the lowest form that any start reached. Other isomers weren't searched for, and may lie lower. Thresholds of attachment aren't checked against measurements."], "members": [{"member": "e⁻ + MoCl(OEt) → Mo(OEt)⁻ + Cl", "ωB97M-V": 3.61, "PBE0-D3(BJ)": 3.8, "r²SCAN-D4": 3.84, "B2GP-PLYP-D3(BJ)": 3.76, "CCSD(T)": 3.53}, {"member": "e⁻ + MoOCl(OEt) → MoO(OEt)⁻ + Cl", "ωB97M-V": 3.32, "PBE0-D3(BJ)": 3.52, "r²SCAN-D4": 3.63, "B2GP-PLYP-D3(BJ)": 3.45, "CCSD(T)": 3.27}, {"member": "e⁻ + MoO2Cl(OEt) → MoO2(OEt)⁻ + Cl", "ωB97M-V": 2.29, "PBE0-D3(BJ)": 2.61, "r²SCAN-D4": 2.87, "B2GP-PLYP-D3(BJ)": 2.73, "CCSD(T)": 2.41}], "agreement": {"margin": 0.05, "all methods": {"on_each_member's_sign": {"agree": 3, "disagree": 0}, "on_each_pair's_order": {"agree": 3, "disagree": 0}}, "PBE0-D3(BJ) against ωB97M-V": {"on_each_member's_sign": {"agree": 3, "disagree": 0}, "on_each_pair's_order": {"agree": 3, "disagree": 0}, "mean_difference": 0.237, "mean_absolute_difference_as_percent_of_the_mean_size": 7.7, "mean_absolute_difference_in_changes_between_members_as_percent_of_their_mean_size": 9.8}, "r²SCAN-D4 against ωB97M-V": {"on_each_member's_sign": {"agree": 3, "disagree": 0}, "on_each_pair's_order": {"agree": 3, "disagree": 0}, "mean_difference": 0.373, "mean_absolute_difference_as_percent_of_the_mean_size": 12.1, "mean_absolute_difference_in_changes_between_members_as_percent_of_their_mean_size": 26.5}, "B2GP-PLYP-D3(BJ) against ωB97M-V": {"on_each_member's_sign": {"agree": 3, "disagree": 0}, "on_each_pair's_order": {"agree": 3, "disagree": 0}, "mean_difference": 0.24, "mean_absolute_difference_as_percent_of_the_mean_size": 7.8, "mean_absolute_difference_in_changes_between_members_as_percent_of_their_mean_size": 23.5}, "CCSD(T) against ωB97M-V": {"on_each_member's_sign": {"agree": 3, "disagree": 0}, "on_each_pair's_order": {"agree": 3, "disagree": 0}, "mean_difference": -0.00333, "mean_absolute_difference_as_percent_of_the_mean_size": 2.7, "mean_absolute_difference_in_changes_between_members_as_percent_of_their_mean_size": 15.2}}}]}